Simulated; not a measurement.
{"formula": "BaAg2SiO4", "space_group": "I-42m", "property": "spin–orbit splittings at the band edges", "method": {"name": "r²SCAN with spin–orbit coupling", "program": "dft", "known_error": "In our tests on 11 semiconductors with no atom heavier than tellurium, r²SCAN's split-off energies were typically 5% under the measured ones (in Carrier and Wei, arXiv:cond-mat/0403409), while its gaps are usually too narrow, and its spin splittings have had only one test against measurement (Sakano et al., arXiv:1205.3005)."}, "notes": ["The bands, and so the gap, were made self-consistent with spin–orbit coupling, with no atom moved.", "Coordinates of k are in the reciprocal axes of the conventional cell.", "The remaining notes are on the crystal's structure and ground state.", "r²SCAN puts Cu's and Ag's filled d levels too high, so such a compound's gap is typically 0.8 to 1.5 eV too narrow, and can close."], "values": {"r²SCAN_gap_without_the_coupling_eV": 1.07, "r²SCAN_gap_with_the_coupling_eV": 1.06, "valence_top_at": "zone-boundary point k = (0, 0, 1)", "conduction_bottom_at": "Γ", "valence_spin_splitting_meV": 0, "valence_spin_splitting_coefficient_α_eV_Å": "under 0.05", "conduction_spin_splitting_meV": 0, "conduction_spin_splitting_coefficient_α_eV_Å": "under 0.05"}, "structure": {"cell": {"a": 5.828, "c": 6.917}, "sites": [["Ag", "4d", 0, 0.5, 0.25], ["Ba", "2a", 0, 0, 0], ["Si", "2b", 0, 0, 0.5], ["O", "8i", 0.1639, 0.1639, 0.3643]], "relaxed_in": "r²SCAN", "starting_structure": "a calculated one from the Open Quantum Materials Database"}, "ground_state": {"method": "r²SCAN", "program": "dft", "energy_above_hull_meV_per_atom": 65, "magnetic_order": "none"}, "notes_on_the_results": {"notes": ["Without the coupling, neither edge is a threefold level that lies clear of the other bands, so no split-off energy is given.", "Spins at the valence edge: the band's two branches lie within 1 meV of each other. Near the zone-boundary point k = (0, 0, 1) they have no splitting that is linear in k, or one with a coefficient under 0.05 eV Å. The fit gives about 0.011, which is too small to be resolved here.", "Spins at the conduction edge: the band's two branches lie within 1 meV of each other. Near Γ they have no splitting that is linear in k, or one with a coefficient under 0.05 eV Å. The fit gives about 0.022, which is too small to be resolved here."]}, "run_times": {"this_property": ["r²SCAN+SOC single point with band energies (8 atoms, 72 k-points, with a search for the band edges over many further k-points): 14 s on 16 vCPUs (AMD EPYC)."]}}